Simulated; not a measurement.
{"formula": "Sr3B2S6", "space_group": "C2/c", "property": "band gap", "method": {"name": "HSE06, without phonons or spin–orbit coupling, but for the values that name the coupling", "program": "dft", "known_error": "In our tests on 150 semiconductors to which it gave 1 to 4 eV, HSE06 missed the measured gap by 0.3 eV on average, and was up to about 1 eV too narrow in ionic ones."}, "notes": ["HSE06's band edges were sought on its k-mesh, at points where the ground state's bands lie at or near their edges, and where its own levels pointed to a narrower gap. So a place that symmetry doesn't fix is usually taken from those bands, and is only rough.", "Coordinates of k are in the reciprocal axes of the conventional cell."], "values": {"band_gap_eV": 3.29, "gap_type": "indirect", "valence_top_at": "near k = (0.4, 0, −0.63)", "conduction_bottom_at": "near k = (0.61, 0, 0.25)", "least_direct_gap_eV": 3.34, "least_direct_gap_at": "near k = (0.57, 0, −0.44)", "band_gap_with_spin_orbit_eV": 3.28}, "structure": {"cell": {"a": 10.241, "b": 6.646, "c": 15.514, "beta": 102.26}, "sites": [["Sr", "4e", 0, 0.0197, 0.25], ["Sr", "8f", 0.1631, 0.4863, 0.5868], ["B", "8f", 0.1383, 0.3966, 0.8648], ["S", "8f", 0.0743, 0.2027, 0.9295], ["S", "8f", 0.1108, 0.3417, 0.3923], ["S", "8f", 0.2216, 0.3068, 0.78]], "relaxed_in": "r²SCAN", "starting_structure": "a measured one from the Crystallography Open Database"}, "ground_state": {"method": "r²SCAN", "program": "dft", "energy_above_hull_meV_per_atom": 0, "band_gap_eV": 2.66, "magnetic_order": "none"}, "notes_on_the_results": {"notes": ["At their nearest, the two edges' k-points lie 0.13 Å⁻¹ apart.", "The gap with spin–orbit coupling is HSE06's, less the 0.01 eV that the coupling takes from the gap in r²SCAN on this structure."]}, "run_times": {"this_property": ["HSE06 single point with band energies (22 atoms, 30 k-points, bands at 4 k-points): 2.1 min on 32 vCPUs (AMD EPYC).", "r²SCAN+SOC single point with band energies (22 atoms, 24 k-points, with a search for the band edges): 26 min on 16 vCPUs (Intel Xeon).", "Together these used 8.0 vCPU-hours.", "Of these, the runs added for a study of the band edges with spin–orbit coupling used 6.8 vCPU-hours."]}}